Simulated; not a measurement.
{"formula": "Ti4CSb2N", "space_group": "P-3m1", "property": "electric field gradients and quadrupole couplings", "method": {"name": "r²SCAN", "program": "dft", "known_error": "In our tests on 74 crystals, 83 quadrupole couplings of various elements lay typically 10% from the measured ones, and within 25% four times in five, though small ones can be far off."}, "notes": ["The gradients are for atoms at rest. Vzz is the tensor's principal value of largest size. A coupling is the size of eQVzz/h, for the isotope's tabulated quadrupole moment Q (Stone, IAEA, INDC(NDS)-0833, 2021). A site's number counts its element's sites in the structure's order.", "Spin–orbit coupling is left out, which can move the gradients at and beside Sb. In our tests it moved some heavy elements' by next to nothing, and Bi's in Bi₂Se₃ by over half."], "caution": "Some of these results are doubtful; see the notes after them.", "structure": {"cell": {"a": 3.25, "c": 12.858}, "sites": [["Ti", "2d", "1/3", "2/3", 0.0842], ["Ti", "2d", "1/3", "2/3", 0.4218], ["C", "1a", 0, 0, 0], ["Sb", "2d", "1/3", "2/3", 0.7463], ["N", "1b", 0, 0, 0.5]], "relaxed_in": "r²SCAN", "starting_structure": "a calculated one from the Open Quantum Materials Database"}, "values": {"sites": {"Ti1": {"Vzz_1e21_V_per_m2": 1.68, "asymmetry": 0.0, "isotope": "49Ti", "quadrupole_coupling_size_MHz": 10.1, "highest_NQR_line_MHz": 2.16}, "Ti2": {"Vzz_1e21_V_per_m2": 1.46, "asymmetry": 0.0, "isotope": "49Ti", "quadrupole_coupling_size_MHz": 8.73, "highest_NQR_line_MHz": 1.87}, "C": {"Vzz_1e21_V_per_m2": 0.15, "asymmetry": 0.0}, "Sb": {"Vzz_1e21_V_per_m2": -23.5, "asymmetry": 0.0, "Vzz_axis": "along c", "isotope": "121Sb", "quadrupole_coupling_size_MHz": 309, "highest_NQR_line_MHz": 92.6}, "N": {"Vzz_1e21_V_per_m2": -0.54, "asymmetry": 0.0, "isotope": "14N", "quadrupole_coupling_size_MHz": 0.266, "highest_NQR_line_MHz": 0.199}}}, "ground_state": {"method": "r²SCAN", "program": "dft", "energy_above_hull_meV_per_atom": 74, "magnetic_order": "none"}, "notes_on_the_results": {"notes": ["By Löwdin's projections, Sb's p orbital along the axis of Vzz holds 1.39 electrons, and the two across it 1.13 each on average. These counts move charge from anions to cations, so they compare only between sites with like neighbours, and to about 0.03 electron. In our tests such counts followed large changes of a gradient, but not always those of about 10%.", "At Ti1, Ti2, C and N, a coarser mesh of k-points may change the gradient by up to a quarter, or by 0.04 × 10²¹ V/m² where it is small."]}, "run_times": {"this_property": ["r²SCAN single point with electric field gradients, 2 runs (8 atoms): 11 s (2,000 k-points) and 16 s (4,375 k-points) on 16 vCPUs (AMD EPYC).", "r²SCAN single point (8 atoms, 900 k-points): 20 s on 4 vCPUs (AMD EPYC).", "Together these used 8.5 vCPU-minutes."]}}